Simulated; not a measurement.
{"formula": "BSb", "space_group": "F-43m", "property": "relaxed structure and ground state", "method": {"name": "revPBE", "program": "dft", "in_general": "The crystal is relaxed with density functional theory in a plane-wave PAW code, using revPBE, a GGA functional, with spin. DFT starts from a learned potential's guess (PET-MAD or PET-OMat) where that lies near the starting structure, and from the starting structure too where the guess goes far. A few collinear magnetic orders are tried wherever a moment survives, and the relaxation keeps the starting symmetry unless such an order lowers it. All this is at 0 K, for perfectly ordered crystals, without zero-point energy, spin–orbit coupling, a Hubbard U or long-range dispersion forces."}, "structure": {"cell": {"a": 5.3}, "sites": [["B", "4a", 0, 0, 0], ["Sb", "4c", 0.25, 0.25, 0.25]], "relaxed_in": "revPBE", "starting_structure": "a calculated one from the Materials Project", "before_relaxation": {"space_group": "F-43m", "cell": {"a": 5.282}, "sites": [["B", "4a", 0, 0, 0], ["Sb", "4c", 0.25, 0.25, 0.25]]}}, "values": {"volume_Å3_per_atom": 18.61, "density_g_per_cm3": 5.92, "formation_energy_eV_per_atom": 0.357, "band_gap_eV": 0.79, "least_direct_gap_eV": 2.34, "magnetic_order": "none"}, "notes_on_the_results": {"notes": ["Relaxed BSb: space group F-43m, 2 atoms in the primitive cell, 18.61 Å³ per atom, 5.92 g/cm³", "Neighbours: B has 4 Sb at 2.29 Å. Sb has 4 B at 2.29 Å [SbB₄ tetrahedron]. The shortest Sb–Sb distance is 3.75 Å.", "Formation energy: 0.357 eV per atom, from α-rhombohedral B (space group R-3m) and rhombohedral Sb (space group R-3m).", "Magnetism: no moments survive from a start with parallel spins.", "Band gap (revPBE): 0.79 eV, indirect, from Γ to a point near k = (0.9, 0, 0). The least direct gap is 2.34 eV, at Γ. Here k is in the reciprocal axes of the conventional cell."]}, "run_times": {"this_calculation": ["The learned potential PET-MAD, first guess at the structure, which DFT may not use (2 atoms): 13 s on 4 vCPUs (AMD EPYC).", "revPBE single point, 2 runs (2 atoms): 8 s (6×6×6 k-mesh, spin-polarised) and 13 s (1,024 k-points) on 4 vCPUs (Intel Xeon).", "revPBE relaxation (2 atoms, 8×8×8 k-mesh, 5 steps): 6 s on 4 vCPUs (Intel Xeon).", "revPBE single point with band energies, 2 runs (2 atoms, 9×9×9 k-mesh): 9 s (bands at 8 k-points) and 11 s (bands at 108 k-points) on 4 vCPUs (Intel Xeon).", "Together these used 4.0 vCPU-minutes."]}}